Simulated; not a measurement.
{"formula": "NaIrTl2H6", "space_group": "P-3m1", "property": "Bader charges", "method": {"name": "r²SCAN, with Bader's analysis of the density", "program": "our DFT code", "known_error": "In our tests on over 100 crystals, our DFT code's and VASP's mean charges of an element differed by 0.01 e in the median, and by about 0.3 e at most, in perchlorates, where our DFT code's match a calculation with all the electrons."}, "notes": ["A Bader charge is not an oxidation state: in a salt it's usually smaller, and in an alloy it also counts how the atoms share the space.", "Our own script averages the atoms' charges, and gives any maximum of the density on a bond between two like atoms of a non-metal or metalloid to those atoms.", "The values leave out spin–orbit coupling.", "The remaining notes are on the crystal's structure and ground state.", "The gap in r²SCAN is typically 20 to 30% too narrow, by our tests."], "structure": {"cell": {"a": 5.419, "c": 5.755}, "sites": [["Na", "1a", 0, 0, 0], ["Ir", "1b", 0, 0, 0.5], ["Tl", "2d", "1/3", "2/3", 0.2756], ["H", "6i", 0.1478, 0.8522, 0.6627]], "relaxed_in": "r²SCAN", "starting_structure": "a calculated one from the Alexandria database"}, "values": {"mean_charges_e": {"Na": 0.85, "Ir": 0.07, "Tl": 0.54, "H": -0.33}, "mean_basin_volumes_Å3": {"Na": 9.8, "Ir": 18.5, "Tl": 33.6, "H": 8.5}}, "ground_state": {"method": "r²SCAN", "program": "our DFT code", "energy_above_hull_meV_per_atom": 52, "magnetic_order": "none"}, "run_times": {"this_property": ["Our DFT code, r²SCAN single point with Bader charges (10 atoms, 336 k-points): 14 s on 4 vCPUs (Intel Xeon)."]}}